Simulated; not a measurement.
{"material": "SrTiO₃/KTaO₃ on SrTiO₃(001)", "family": "junctions of perovskite oxides", "design": {"substrate": "SrTiO3", "face": "001", "first": "SrTiO3", "second": "KTaO3"}, "junction": "SrTiO₃/KTaO₃ on SrTiO₃(001)", "structure": "perovskite", "substrate": "SrTiO₃", "face": "(001)", "method": {"program": "dft", "version": "0.2.0 for most permittivities and relaxations of superlattices", "settings": "PAW at 520 eV. Each layer is relaxed in r²SCAN as a strained bulk crystal. Its band edges are those of a dielectric-dependent hybrid, which is PBE0 with its share of exact exchange set once to the inverse of the layer's electronic permittivity in r²SCAN. r²SCAN adds the shifts from a finer k-mesh and from spin–orbit coupling. The potentials at the atoms of an r²SCAN superlattice line up the two layers, whose middles are held while the interfaces relax, and the barriers are the mean of its two interfaces'."}, "check_against_measurements": {"summary": "The barrier for holes was compared with five measured junctions (Schafranek et al., 2011; Treske et al., 2015; Baniecki et al., 2017; Kim et al., 2019; Hoffmann et al., 2026), which are too few for a verdict. Two of the five are photoemission values that their authors think 0.3 and 0.4 eV too small, and two more junctions were left out since laboratories disagree. Its mean error was 0.58 eV in a value, more than the measured values' mean size of 0.34 eV, and 0.43 eV in a change between two junctions, which beats predicting no change (0.73 eV) only through one of the five. Two barriers calculated as 1.1 eV were measured as 0.16 and 0.30 eV, and one calculated as −0.54 eV as 0.15 eV. HSE06, which hadn't been chosen beforehand, did better on the same five, with 0.37 eV in a value and 0.16 eV in a change. The barrier for electrons did worse than predicting no change, with a mean error of 1.2 eV on six junctions, whose values were derived from valence offsets and gaps, or from tunnelling fits that their authors call underestimates (Kim et al., 2017 and 2019; Cho et al., 2021). Alloys and the gaps are unchecked.", "properties": {"barrier for holes": {"bar": "missed, with too few cases, an error in a change of 0.43 eV, against a bar of 0.35 and 0.73 for predicting no change, and an error in a value of 0.58 eV, against a bar of 0.17", "least_change_taken_as_resolved": "0.75 eV"}}, "failed": {"barrier for electrons": "an error in a change of 0.83 eV, against a bar of 0.13 and 0.27 for predicting no change"}}, "warnings": "An alloy is one small ordered cell, the interfaces are undoped, and the atoms don't vibrate. Whether a layer could be grown, or would relax its strain, separate or take another structure, is untested. Each bulk layer keeps a centre of inversion, so a ferroelectric is calculated unpolarised. The superlattice's free planes can polarise. In five junctions with a titanate, barring their moves in the plane changed the r²SCAN line-up by up to 0.05 eV. Relaxed in the DFT code's r²SCAN, eleven alloys' lattice constants lay from 0.1% below to 0.8% above the interpolated ones, so an alloy's strains can be out by that much. Two B cations in equal amounts are in rock-salt order, whose gap may be far from a random alloy's. The layers share an AO plane at one interface and a BO₂ plane at the other, and the barriers are the mean of the two. Those planes leave no charge even where the cations' valences differ, so any electron gas is left out.", "definitions": "The barrier for electrons is the second layer's conduction edge less the first's, and that for holes is the first's valence edge less the second's. Of the four methods, the last is the result, and the only one that the check against measurements speaks of. The substrate only sets the lattice in the plane. Strain is positive under tension, against a lattice that in an alloy is interpolated linearly between calculated ones.", "barriers_from_the_first_layer_into_the_second_eV": {"r²SCAN": {"electrons": 0.016, "holes": 0.358}, "HSE06": {"electrons": -0.113, "holes": 0.369}, "dielectric-dependent hybrid": {"electrons": 0.014, "holes": 0.528}, "that hybrid with spin–orbit coupling": {"electrons": -0.121, "holes": 0.529}}, "calculated_alignment": "staggered (type II)", "layers": [{"material": "SrTiO₃", "is_an_ordered_model_of_an_alloy": false, "strains_along_the_cell_vectors_in_the_plane_percent": [0.0, 0.0], "principal_strains_in_the_plane_percent": [0.0, 0.0], "strain_along_the_growth_percent": -0.07, "mean_bonds_A": {"Ti–O": 1.955}, "mean_B_O_B_angles_degrees": {"in the plane": 174.8, "across the plane": 172.7}, "electronic_permittivity_r2scan": 5.65, "share_of_exact_exchange": 0.177, "orbitals_of_the_edges_r2scan": {"valence": {"O 2p": 0.995, "Ti 3d": 0.005}, "conduction": {"Ti 3d": 1.0}}, "gap_eV": {"r²SCAN": 2.306, "HSE06": 3.384, "dielectric-dependent hybrid": 3.457, "that hybrid with spin–orbit coupling": 3.447}, "structure_before_relaxing_A": {"symbols": ["O", "O", "O", "O", "O", "O", "O", "O", "O", "O", "O", "O", "Ti", "Ti", "Ti", "Ti", "Sr", "Sr", "Sr", "Sr"], "cell": [[5.524, 0.0, 0.0], [0.0, 5.524, 0.0], [0.0, 0.0, 7.812]], "positions": [[1.2429, 1.5191, -0.195303], [4.0049, 1.2429, 0.195303], [1.5191, 4.2811, -0.195303], [4.2811, 4.0049, 0.195303], [0.276196, 0.0, 1.953], [2.485804, 2.762, 1.953], [1.2429, 1.5191, 4.101303], [4.0049, 1.2429, 3.710697], [1.5191, 4.2811, 4.101303], [4.2811, 4.0049, 3.710697], [-0.276196, 0.0, 5.859], [3.038196, 2.762, 5.859], [0.0, 0.0, 0.0], [2.762, 2.762, 0.0], [0.0, 0.0, 3.906], [2.762, 2.762, 3.906], [2.762, 0.0, 1.953], [0.0, 2.762, 1.953], [2.762, 0.0, 5.859], [0.0, 2.762, 5.859]]}, "structure_after_relaxing_A": {"symbols": ["O", "O", "O", "O", "O", "O", "O", "O", "O", "O", "O", "O", "Ti", "Ti", "Ti", "Ti", "Sr", "Sr", "Sr", "Sr"], "cell": [[5.524, 0.0, 0.0], [0.0, 5.524, 0.0], [0.0, 0.0, 7.806598]], "positions": [[1.380011, 1.382032, 7.718395], [4.142011, 1.379968, 0.088204], [1.381989, 4.144032, 7.718395], [4.143989, 4.141968, 0.088204], [0.123908, 0.000296, 1.95165], [2.638092, 2.762296, 1.95165], [1.380011, 1.382032, 3.991503], [4.142011, 1.379968, 3.815095], [1.381989, 4.144032, 3.991503], [4.143989, 4.141968, 3.815095], [5.400092, -0.000296, 5.854949], [2.885908, 2.761704, 5.854949], [0.0, -0.0, -0.0], [2.762, 2.762, -0.0], [0.0, -0.0, 3.903299], [2.762, 2.762, 3.903299], [2.764419, -0.000317, 1.95165], [-0.002419, 2.761683, 1.95165], [2.759581, 0.000317, 5.854949], [0.002419, 2.762317, 5.854949]]}}, {"material": "KTaO₃", "is_an_ordered_model_of_an_alloy": false, "strains_along_the_cell_vectors_in_the_plane_percent": [-2.11, -2.11], "principal_strains_in_the_plane_percent": [-2.11, -2.11], "strain_along_the_growth_percent": 0.8, "mean_bonds_A": {"Ta–O": 1.972}, "mean_B_O_B_angles_degrees": {"in the plane": 179.8, "across the plane": 180.0}, "electronic_permittivity_r2scan": 4.86, "share_of_exact_exchange": 0.206, "orbitals_of_the_edges_r2scan": {"valence": {"O 2p": 0.999}, "conduction": {"Ta 5d": 1.0}}, "gap_eV": {"r²SCAN": 2.68, "HSE06": 3.64, "dielectric-dependent hybrid": 3.999, "that hybrid with spin–orbit coupling": 3.854}, "structure_before_relaxing_A": {"symbols": ["O", "O", "O", "O", "O", "O", "O", "O", "O", "O", "O", "O", "Ta", "Ta", "Ta", "Ta", "K", "K", "K", "K"], "cell": [[5.524, 0.0, 0.0], [0.0, 5.524, 0.0], [0.0, 0.0, 8.082705]], "positions": [[1.2429, 1.5191, -0.202078], [4.0049, 1.2429, 0.202078], [1.5191, 4.2811, -0.202078], [4.2811, 4.0049, 0.202078], [0.276186, 0.0, 2.020676], [2.485814, 2.762, 2.020676], [1.2429, 1.5191, 4.24343], [4.0049, 1.2429, 3.839274], [1.5191, 4.2811, 4.24343], [4.2811, 4.0049, 3.839274], [-0.276186, 0.0, 6.062029], [3.038186, 2.762, 6.062029], [0.0, 0.0, 0.0], [2.762, 2.762, 0.0], [0.0, 0.0, 4.041352], [2.762, 2.762, 4.041352], [2.762, 0.0, 2.020676], [0.0, 2.762, 2.020676], [2.762, 0.0, 6.062029], [0.0, 2.762, 6.062029]]}, "structure_after_relaxing_A": {"symbols": ["O", "O", "O", "O", "O", "O", "O", "O", "O", "O", "O", "O", "Ta", "Ta", "Ta", "Ta", "K", "K", "K", "K"], "cell": [[5.524, 0.0, 0.0], [0.0, 5.524, 0.0], [0.0, 0.0, 8.043456]], "positions": [[1.378832, 1.383162, 8.042561], [4.140832, 1.378838, 0.000896], [1.383168, 4.145162, 8.042561], [4.145168, 4.140838, 0.000896], [0.00083, 0.000186, 2.010864], [2.76117, 2.762186, 2.010864], [1.378832, 1.383162, 4.022624], [4.140832, 1.378838, 4.020832], [1.383168, 4.145162, 4.022624], [4.145168, 4.140838, 4.020832], [5.52317, -0.000186, 6.032592], [2.76283, 2.761814, 6.032592], [0.0, 0.0, -0.0], [2.762, 2.762, -0.0], [0.0, 0.0, 4.021728], [2.762, 2.762, 4.021728], [2.761977, -3e-06, 2.010864], [2.3e-05, 2.761997, 2.010864], [2.762023, 3e-06, 6.032592], [-2.3e-05, 2.762003, 6.032592]]}}], "superlattice": {"thicknesses_A": {"KTaO₃": 22.1, "SrTiO₃": 25.4}, "atoms_held": [1, 3, 6, 8, 11, 14, 17, 20, 23, 26, 29, 31, 34, 36, 39, 42, 45, 48, 51, 53, 56, 59, 63, 66, 70, 73, 76, 79, 82, 85, 89, 92, 95, 98, 102, 105, 108, 111, 115, 118], "structure_before_relaxing_A": {"symbols": ["O", "O", "O", "O", "O", "O", "O", "O", "O", "O", "O", "O", "O", "O", "O", "O", "O", "O", "O", "O", "O", "O", "O", "O", "O", "O", "O", "O", "O", "O", "O", "O", "O", "Ta", "Ta", "Ta", "Ta", "Ta", "Ta", "Ta", "Ta", "Ta", "Ta", "Ta", "K", "K", "K", "K", "K", "K", "K", "K", "K", "K", "K", "O", "O", "O", "O", "O", "O", "O", "O", "O", "O", "O", "O", "O", "O", "O", "O", "O", "O", "O", "O", "O", "O", "O", "O", "O", "O", "O", "O", "O", "O", "O", "O", "O", "O", "O", "O", "O", "O", "O", "Ti", "Ti", "Ti", "Ti", "Ti", "Ti", "Ti", "Ti", "Ti", "Ti", "Ti", "Ti", "Ti", "Sr", "Sr", "Sr", "Sr", "Sr", "Sr", "Sr", "Sr", "Sr", "Sr", "Sr", "Sr", "Sr"], "cell": [[5.524, 0.0, 0.0], [0.0, 5.524, 0.0], [0.0, 0.0, 47.490948]], "positions": [[1.378832, 1.383162, 47.490052], [1.378832, 1.383162, 8.042561], [1.378832, 1.383162, 16.086017], [4.140832, 1.378838, 8.044352], [4.140832, 1.378838, 16.087808], [1.383168, 4.145162, 47.490052], [1.383168, 4.145162, 8.042561], [1.383168, 4.145162, 16.086017], [4.145168, 4.140838, 8.044352], [4.145168, 4.140838, 16.087808], [0.00083, 0.000186, 2.010864], [0.00083, 0.000186, 10.05432], [0.00083, 0.000186, 18.097776], [2.76117, 2.762186, 2.010864], [2.76117, 2.762186, 10.05432], [2.76117, 2.762186, 18.097776], [1.378832, 1.383162, 4.022624], [1.378832, 1.383162, 12.06608], [1.378832, 1.383162, 20.109536], [4.140832, 1.378838, 4.020832], [4.140832, 1.378838, 12.064288], [4.140832, 1.378838, 20.107744], [1.383168, 4.145162, 4.022624], [1.383168, 4.145162, 12.06608], [1.383168, 4.145162, 20.109536], [4.145168, 4.140838, 4.020832], [4.145168, 4.140838, 12.064288], [4.145168, 4.140838, 20.107744], [5.52317, 5.523814, 6.032592], [5.52317, 5.523814, 14.076048], [2.76283, 2.761814, 6.032592], [2.76283, 2.761814, 14.076048], [2.76283, 2.761814, 22.119504], [0.0, 0.0, -0.0], [0.0, 0.0, 8.043456], [0.0, 0.0, 16.086912], [2.762, 2.762, 8.043456], [2.762, 2.762, 16.086912], [0.0, 0.0, 4.021728], [0.0, 0.0, 12.065184], [0.0, 0.0, 20.10864], [2.762, 2.762, 4.021728], [2.762, 2.762, 12.065184], [2.762, 2.762, 20.10864], [2.761977, 5.523997, 2.010864], [2.761977, 5.523997, 10.05432], [2.761977, 5.523997, 18.097776], [2.3e-05, 2.761997, 2.010864], [2.3e-05, 2.761997, 10.05432], [2.3e-05, 2.761997, 18.097776], [2.762023, 3e-06, 6.032592], [2.762023, 3e-06, 14.076048], [5.523977, 2.762003, 6.032592], [5.523977, 2.762003, 14.076048], [5.523977, 2.762003, 22.119504], [1.380011, 1.382032, 23.98295], [1.380011, 1.382032, 31.789548], [1.380011, 1.382032, 39.596146], [4.142011, 1.379968, 24.159357], [4.142011, 1.379968, 31.965955], [4.142011, 1.379968, 39.772553], [4.142011, 1.379968, 0.088204], [1.381989, 4.144032, 23.98295], [1.381989, 4.144032, 31.789548], [1.381989, 4.144032, 39.596146], [4.143989, 4.141968, 24.159357], [4.143989, 4.141968, 31.965955], [4.143989, 4.141968, 39.772553], [4.143989, 4.141968, 0.088204], [0.123908, 0.000296, 26.022803], [0.123908, 0.000296, 33.829401], [0.123908, 0.000296, 41.635999], [2.638092, 2.762296, 26.022803], [2.638092, 2.762296, 33.829401], [2.638092, 2.762296, 41.635999], [1.380011, 1.382032, 28.062656], [1.380011, 1.382032, 35.869254], [1.380011, 1.382032, 43.675852], [4.142011, 1.379968, 27.886248], [4.142011, 1.379968, 35.692846], [4.142011, 1.379968, 43.499444], [1.381989, 4.144032, 28.062656], [1.381989, 4.144032, 35.869254], [1.381989, 4.144032, 43.675852], [4.143989, 4.141968, 27.886248], [4.143989, 4.141968, 35.692846], [4.143989, 4.141968, 43.499444], [5.400092, 5.523704, 22.119504], [5.400092, 5.523704, 29.926102], [5.400092, 5.523704, 37.7327], [5.400092, 5.523704, 45.539298], [2.885908, 2.761704, 29.926102], [2.885908, 2.761704, 37.7327], [2.885908, 2.761704, 45.539298], [0.0, 0.0, 24.071153], [0.0, 0.0, 31.877751], [0.0, 0.0, 39.684349], [2.762, 2.762, 24.071153], [2.762, 2.762, 31.877751], [2.762, 2.762, 39.684349], [2.762, 2.762, -0.0], [0.0, 0.0, 27.974452], [0.0, 0.0, 35.78105], [0.0, 0.0, 43.587648], [2.762, 2.762, 27.974452], [2.762, 2.762, 35.78105], [2.762, 2.762, 43.587648], [2.764419, 5.523683, 26.022803], [2.764419, 5.523683, 33.829401], [2.764419, 5.523683, 41.635999], [5.521581, 2.761683, 26.022803], [5.521581, 2.761683, 33.829401], [5.521581, 2.761683, 41.635999], [2.759581, 0.000317, 22.119504], [2.759581, 0.000317, 29.926102], [2.759581, 0.000317, 37.7327], [2.759581, 0.000317, 45.539298], [0.002419, 2.762317, 29.926102], [0.002419, 2.762317, 37.7327], [0.002419, 2.762317, 45.539298]]}, "structure_after_relaxing_A": {"symbols": ["O", "O", "O", "O", "O", "O", "O", "O", "O", "O", "O", "O", "O", "O", "O", "O", "O", "O", "O", "O", "O", "O", "O", "O", "O", "O", "O", "O", "O", "O", "O", "O", "O", "Ta", "Ta", "Ta", "Ta", "Ta", "Ta", "Ta", "Ta", "Ta", "Ta", "Ta", "K", "K", "K", "K", "K", "K", "K", "K", "K", "K", "K", "O", "O", "O", "O", "O", "O", "O", "O", "O", "O", "O", "O", "O", "O", "O", "O", "O", "O", "O", "O", "O", "O", "O", "O", "O", "O", "O", "O", "O", "O", "O", "O", "O", "O", "O", "O", "O", "O", "O", "Ti", "Ti", "Ti", "Ti", "Ti", "Ti", "Ti", "Ti", "Ti", "Ti", "Ti", "Ti", "Ti", "Sr", "Sr", "Sr", "Sr", "Sr", "Sr", "Sr", "Sr", "Sr", "Sr", "Sr", "Sr", "Sr"], "cell": [[5.524, 0.0, 0.0], [0.0, 5.524, 0.0], [0.0, 0.0, 47.490948]], "positions": [[1.384738, 1.391057, 47.400354], [1.378832, 1.383162, 8.042561], [1.386594, 1.375244, 16.07998], [4.140832, 1.378838, 8.044352], [4.149043, 1.386233, 16.087425], [1.387292, 4.135203, 47.399866], [1.383168, 4.145162, 8.042561], [1.375582, 4.136702, 16.082887], [4.145168, 4.140838, 8.044352], [4.138271, 4.147551, 16.084867], [0.016223, -0.000429, 2.019937], [0.00083, 0.000186, 10.05432], [0.007554, 2.1e-05, 18.092352], [2.746674, 2.761517, 2.013647], [2.76117, 2.762186, 10.05432], [2.756324, 2.761517, 18.092254], [1.37962, 1.378653, 4.028143], [1.378832, 1.383162, 12.06608], [1.298809, 1.464104, 20.119637], [4.145351, 1.378861, 4.016212], [4.140832, 1.378838, 12.064288], [4.024485, 1.259685, 20.131051], [1.379407, 4.144309, 4.028098], [1.383168, 4.145162, 12.06608], [1.505037, 4.264504, 20.152457], [4.145061, 4.144561, 4.016166], [4.145168, 4.140838, 12.064288], [4.234884, 4.052036, 20.095602], [5.520825, 5.523788, 6.035454], [5.52317, 5.523814, 14.076048], [2.76519, 2.761811, 6.034927], [2.76283, 2.761814, 14.076048], [2.789313, 2.762119, 22.073728], [0.003272, -0.0025, 0.059429], [0.0, 0.0, 8.043456], [0.000396, -0.000618, 16.085061], [2.762, 2.762, 8.043456], [2.761567, 2.761394, 16.084594], [0.001392, -0.000529, 4.052287], [0.0, 0.0, 12.065184], [-0.005261, -0.001189, 20.114001], [2.761593, 2.761452, 3.999925], [2.762, 2.762, 12.065184], [2.760724, 2.762069, 20.113201], [2.764769, 5.522853, 1.992765], [2.761977, 5.523997, 10.05432], [2.761743, 5.522717, 18.076813], [0.000788, 2.760949, 1.992618], [2.3e-05, 2.761997, 10.05432], [-0.000103, 2.759565, 18.083223], [2.76232, -0.000228, 6.033787], [2.762023, 3e-06, 14.076048], [5.524085, 2.761771, 6.03378], [5.523977, 2.762003, 14.076048], [5.512453, 2.762289, 22.192059], [1.442785, 1.350548, 24.072822], [1.380011, 1.382032, 31.789548], [1.367428, 1.389987, 39.601856], [4.16154, 1.365928, 24.142982], [4.142011, 1.379968, 31.965955], [4.132738, 1.37071, 39.76079], [4.129611, 1.387808, -0.034048], [1.426273, 4.155615, 24.076875], [1.381989, 4.144032, 31.789548], [1.386081, 4.154777, 39.601543], [4.145087, 4.172145, 24.139154], [4.143989, 4.141968, 31.965955], [4.151583, 4.13634, 39.760587], [4.131931, 4.133467, -0.03448], [0.092521, -0.000942, 26.031305], [0.123908, 0.000296, 33.829401], [0.09572, 0.001195, 41.63159], [2.712279, 2.761606, 26.034076], [2.638092, 2.762296, 33.829401], [2.66198, 2.764007, 41.627757], [1.395993, 1.388295, 28.049826], [1.380011, 1.382032, 35.869254], [1.381801, 1.37435, 43.63547], [4.158438, 1.372665, 27.917216], [4.142011, 1.379968, 35.692846], [4.147922, 1.388463, 43.522054], [1.414275, 4.152604, 28.050682], [1.381989, 4.144032, 35.869254], [1.367974, 4.140031, 43.636078], [4.177194, 4.131035, 27.917003], [4.143989, 4.141968, 35.692846], [4.133827, 4.154461, 43.522861], [5.50753, 5.522841, 22.075102], [5.4222, 5.523325, 29.931123], [5.400092, 5.523704, 37.7327], [5.459832, 5.525671, 45.533114], [2.88282, 2.761449, 29.930814], [2.885908, 2.761704, 37.7327], [2.820054, 2.762574, 45.528602], [-0.060715, 0.00224, 24.103204], [0.0, 0.0, 31.877751], [0.00352, -0.004113, 39.668397], [2.690465, 2.763641, 24.098489], [2.762, 2.762, 31.877751], [2.771239, 2.757846, 39.694967], [2.774324, 2.758857, 0.067065], [-0.056026, 0.001349, 27.982297], [0.0, 0.0, 35.78105], [0.016583, -0.008484, 43.553611], [2.714529, 2.76434, 27.986986], [2.762, 2.762, 35.78105], [2.770849, 2.753487, 43.613049], [2.72546, 5.52469, 26.036781], [2.764419, 5.523683, 33.829401], [2.769335, 5.519057, 41.629118], [5.481883, 2.763186, 26.008201], [5.521581, 2.761683, 33.829401], [5.529749, 2.7569, 41.628989], [2.744096, 0.00138, 22.242711], [2.743577, 0.002183, 29.932719], [2.759581, 0.000317, 37.7327], [2.76918, -0.004711, 45.5103], [-0.013591, 2.763738, 29.926295], [0.002419, 2.762317, 37.7327], [0.003928, 2.757824, 45.510613]]}}, "run_times": ["r²SCAN relaxation of a strained layer in the DFT code, 2 runs (20 atoms): 23 to 38 s each on 16 vCPUs (AMD EPYC).", "r²SCAN bands and permittivity of a strained layer in the DFT code (20 atoms): 263 s on 16 vCPUs (AMD EPYC).", "r²SCAN, HSE06, dielectric-dependent hybrid and spin–orbit levels of a strained layer in the DFT code, 2 runs (20 atoms): 81 to 190 s each on 16 vCPUs (AMD EPYC, Intel Xeon).", "r²SCAN relaxation of a strained layer in the DFT code, 2 runs (20 atoms): 23 to 26 s each on 16 vCPUs (AMD EPYC).", "r²SCAN bands and permittivity of a strained layer in the DFT code (20 atoms): 101 s on 16 vCPUs (Intel Xeon).", "r²SCAN relaxation of the superlattice (120 atoms): 317 s on 16 vCPUs (AMD EPYC)."]}